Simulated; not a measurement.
{"formula": "Bi4O7", "space_group": "P-1", "property": "elastic stiffness", "method": {"name": "r²SCAN, from the stresses under strains of about 1% with the atoms relaxed, at 0 K", "program": "dft", "known_error": "In our tests of r²SCAN on semiconductors and insulators without moments, the bulk modulus was typically 6% from the measured one (167 crystals), and the shear modulus 4%, mostly too high (57)."}, "notes": ["The constants are the independent ones, in Voigt's notation, with x along a and y in the plane of a and b.", "The first three moduli are a polycrystal's, as Hill's means of Reuss's and Voigt's bounds, and they give the sound speeds and the Debye temperature. The hydrostatic bulk modulus is a single crystal's, in the limit of zero pressure. The minimum conductivity is Cahill's estimate of what vibrations alone would carry in the same solid fully disordered, at high temperature, and isn't the crystal's.", "An elastically stable crystal can still have unstable vibrations.", "The values leave out spin–orbit coupling.", "The remaining notes are on the crystal's structure and ground state.", "The gap in r²SCAN is typically 20 to 30% too narrow, by our tests."], "values": {"bulk_modulus_GPa": 79.1, "shear_modulus_GPa": 41.1, "young_modulus_GPa": 105, "poisson_ratio": 0.28, "elastically_stable": true, "elastic_constants_GPa": {"C11": 145, "C12": 37.3, "C13": 53.4, "C22": 114, "C23": 63.2, "C33": 177, "C44": 42.0, "C55": 50.9, "C66": 31.7, "C14": 6.1, "C15": -2.7, "C16": -12.5, "C24": 0.2, "C25": -2.5, "C26": -3.3, "C34": 19.7, "C35": 0.4, "C36": -9.2, "C45": -12.6, "C46": -0.3, "C56": 4.7}, "density_g_per_cm3": 9.15, "hydrostatic_bulk_modulus_GPa": 75.6, "bulk_modulus_bounds_GPa": [75.6, 82.6], "shear_modulus_bounds_GPa": [38.6, 43.7], "universal_anisotropy_index": 0.76, "bulk_over_shear_modulus": 1.92, "young_moduli_along_x_y_z_GPa": [122, 87.0, 124], "linear_compressibilities_along_x_y_z_per_TPa": [4.84, 5.92, 2.46], "longitudinal_sound_speed_km_per_s": 3.83, "transverse_sound_speed_km_per_s": 2.12, "mean_sound_speed_km_per_s": 2.36, "debye_temperature_K": 281, "minimum_lattice_thermal_conductivity_W_per_m_K": 0.72}, "measured": ["Measured: bulk modulus 101 GPa (synchrotron powder XRD in a diamond anvil cell)."], "structure": {"cell": {"a": 6.77, "b": 7.01, "c": 7.816, "alpha": 72.7, "beta": 88.79, "gamma": 76.6}, "sites": [["Bi", "1a", 0, 0, 0], ["Bi", "1b", 0, 0, 0.5], ["Bi", "2i", 0.2635, 0.4889, 0.3809], ["Bi", "2i", 0.2737, 0.5203, 0.8749], ["Bi", "2i", 0.4842, 0.0067, 0.7586], ["O", "2i", 0.1115, 0.9113, 0.7733], ["O", "2i", 0.102, 0.6819, 0.535], ["O", "2i", 0.1068, 0.6836, 0.1302], ["O", "2i", 0.2859, 0.0462, 0.4371], ["O", "2i", 0.2842, 0.0677, 0.0237], ["O", "2i", 0.4758, 0.376, 0.6905], ["O", "2i", 0.4739, 0.3386, 0.132]], "relaxed_in": "r²SCAN", "starting_structure": "a measured one from the Crystallography Open Database"}, "ground_state": {"method": "r²SCAN", "program": "dft", "energy_above_hull_meV_per_atom": 0, "magnetic_order": "none"}, "run_times": {"this_property": ["r²SCAN relaxation in a fixed cell for the elastic constants, 13 runs (22 atoms, 60 k-points): from 62 s (6 steps) to 3.0 min (12 steps) on 16 vCPUs, summing to 27 min."]}}